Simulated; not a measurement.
{"formula": "Mg2Nb2O7", "space_group": "C2/m", "property": "large polarons", "method": {"name": "r²SCAN, by Fröhlich's model and Feynman's solution of it, from the band masses, the Born charges and the vibrations at Γ", "program": "dft", "known_error": "In our tests on six simple semiconductors and halides, the electrons' coupling lay within 20% of the value that follows from measurements in five (listed by Devreese, arXiv:cond-mat/0004497) and was half of it in CuCl (whose measured phonon we took from memory), and holes, edges of d or f bands and compounds of Pb, Bi or Po weren't tested."}, "notes": ["Masses are in electron masses, at the polar phonons' energy from each band edge, and α is the Fröhlich coupling. The model leaves out short-range forces, which can trap a carrier whatever its α.", "Here k is in the reciprocal vectors of the cell that is given.", "The remaining notes are on the crystal's structure and ground state.", "In a wide-gap oxide of Ti, V, Nb, Ta, Mo or W, the gap in r²SCAN is typically 0 to 15% below the measured edge of absorption, by our tests."], "caution": "Some of these results are doubtful; see the notes after them.", "structure": {"cell": {"a": 6.596, "b": 8.725, "c": 5.274, "beta": 102.08}, "sites": [["Mg", "4g", 0, 0.3156, 0], ["Nb", "4i", 0.2536, 0, 0.3903], ["O", "2c", 0, 0, 0.5], ["O", "4i", 0.4394, 0, 0.7283], ["O", "8j", 0.2218, 0.1759, 0.1985]], "relaxed_in": "r²SCAN", "starting_structure": "a calculated one from the Alexandria database"}, "values": {"electron_frohlich_coupling": null, "electron_polaron_binding_meV": null, "electron_polaron_mass_m_e": null, "hole_frohlich_coupling": null, "hole_polaron_binding_meV": null, "hole_polaron_mass_m_e": null, "mean_longitudinal_polar_phonon_meV": null}, "ground_state": {"method": "r²SCAN", "program": "dft", "energy_above_hull_meV_per_atom": 65, "magnetic_order": "none"}, "notes_on_the_results": {"notes": ["A polar vibration is so soft that the coupling depends on small errors in the forces. The lowest polar one lies at 5 cm⁻¹, and its kinetic energy is 94% O. Adding (2.5 meV)² to the square of each vibration's energy changes the coupling by more than our limit of 8%.", "ε∞ is 3.51 and ε₀ is too large to be sure of, and 1/ε∞ − 1/ε₀, as a mean over directions, is 0.268. The longitudinal polar modes that screen most lie between 2 and 120 meV. One mean stands for them only roughly. Of all this, only ε∞ counts as a value.", "Electrons, at the zone-boundary point k = (0, 1, 0): the conductivity mass is 2.1, and α uses ⟨√m⟩² = 2.2. Summed over the polar modes, α is 11.60, and with a mean phonon of 29 meV the length √(ħ/2mω) is 7.7 Å. The polaron is bound by 490 meV, and its mass is 670. By direction and band, the masses run from about 1.3 to 4.6 or more, so one mass stands for them only roughly. The polaron's binding and mass are unsure, since so strongly coupled a carrier may well trap itself and hop, which a large polaron's model doesn't describe. None of these numbers for the electrons counts as a value, since they rest on that soft vibration.", "Holes, at Γ: the conductivity mass is 1.6, and α uses ⟨√m⟩² = 1.7. Summed over the polar modes, α is 9.68, and with a mean phonon of 31 meV the length √(ħ/2mω) is 8.4 Å. The polaron is bound by 393 meV, and its mass is 430. With the band's anisotropy, the coupling is taken to add to the polaron's mass as α = 11.94 would in a round band. By direction and band, the masses run from about 0.89 to 4.6 or more, so one mass stands for them only roughly. The polaron's binding and mass are unsure, since so strongly coupled a carrier may well trap itself and hop, which a large polaron's model doesn't describe. Another valley at the zone-boundary point k = (0, 1, 0), 0.14 eV further from the gap, is left out. None of these numbers for the holes counts as a value, since they rest on that soft vibration.", "The lowest vibration at Γ, at 5 cm⁻¹, is too near zero to tell whether the crystal would distort.", "The remaining notes are on the crystal's structure and ground state.", "Another structure of this formula, one built by analogy with a form of Mg₂V₂O₇, in space group P-1, lies 20 meV per atom below the crystal."]}, "run_times": {"this_property": ["r²SCAN DFPT Γ-point phonons, permittivity and Born charges with their ground state (11 atoms, 75 k-points, further k-points of its own for the field's response): 22 s on 16 vCPUs (AMD EPYC).", "r²SCAN single point with band energies, 4 runs (11 atoms, 75 k-points): from 5 s (bands at 5 k-points) to 13 s (bands at 105 k-points) on 4 vCPUs (AMD EPYC), summing to 38 s.", "Together these used 8.4 vCPU-minutes."]}}